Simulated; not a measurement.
{"material": "amorphous Ta₃₆Ti₂₈Si₂₃Nb₁₃ oxide", "family": "optical oxide films and glasses", "design": {"base": "Ta", "second": "Ti", "second_percent": 28, "third": "Nb", "third_percent": 13, "fourth": "Si", "fourth_percent": 23}, "nominal_atomic_percent": {"Nb": 4.01, "O": 69.18, "Si": 7.09, "Ta": 11.09, "Ti": 8.63}, "method": "One cell of this glass, which learned potentials quenched from the melt and DFT then relaxed. One cell's values scatter about the glass's. Springs kept the hot anions from pairing. So fast a quench leaves more disorder than a real glass has, and the composition may really crystallise or unmix. VASP then calculated the cells in r²SCAN+rVV10 at one k-point, without spin. A cell counts as relaxed if no force is over 0.15 eV/Å. A learned potential proposes how the ions follow a strain or a field, and directions in which it slides are pinned. That can leave one cell's modulus a fifth too high. The moduli are Voigt's averages, an upper bound. Neighbours are counted within 1.32 times the cation's usual distance to its three nearest anions, and their means are over the cations. The mean bond length averages each kind of bond's median. The formation energy is from the elements' crystals and molecules, whose runs had their own cutoff and k-meshes, with no correction. The electrons' responses are plain r²SCAN's. The spectrum is of independent electrons on a finer mesh, with the empty bands raised by HSE06's shift. Tauc's line is fitted where α is 30,000 to 200,000 per cm, and no gap is given where it ends well below the cells' lowest transitions. The index is at 633 nm, from ε∞ in a finite field, with that spectrum's dispersion.", "check_against_measurements": {"summary": "Against measurements on dense films and bulk glasses of oxides and oxynitrides, this method's mean error, and its root-mean-square error in a change, were: density 1% low and 5% (45 cases); Young's modulus 18% low and 21% (29 cases); index 1% high and 3% (34 cases); dielectric constant κ 3% low and 37% (76 cases); Tauc gap 13% low and 23% (31 cases, and 1 with no value). Over amorphous materials of all sorts, they were 1% high and 2% for 50 bond lengths, and 1% high and 13% for 53 coordination numbers. No formation energy or thermal conductivity was compared.", "properties": {"density": {"bar": "met", "least_change_taken_as_resolved": "12%"}, "Young's modulus": {"bar": "missed, with an error in a change of 21% (23% among films), against a bar of 11% and 64% for predicting no change", "least_change_taken_as_resolved": "26%"}, "refractive index": {"bar": "missed, with an error in a change of 4.1% among films, against a bar of 3.5% and 19% for predicting no change", "least_change_taken_as_resolved": "7%"}, "dielectric constant κ": {"bar": "missed, with an error in a change of 37% (45% among films), against a bar of 15% and 90% for predicting no change", "least_change_taken_as_resolved": "57%"}, "Tauc gap": {"bar": "missed, with an error in a change of 23%, against a bar of 9% and 39% for predicting no change", "least_change_taken_as_resolved": "26%"}, "mean bond length": {"bar": "missed, with an error in a change of 2.7% among films, against a bar of 2% and 22% for predicting no change", "least_change_taken_as_resolved": "4%"}, "mean coordination number": {"bar": "missed, with an error in a change of 13% (15% among films), against a bar of 10% and 69% for predicting no change", "least_change_taken_as_resolved": "17%"}}}, "atoms_in_the_cell": {"Nb": 4, "O": 67, "Si": 7, "Ta": 10, "Ti": 9}, "density_g_per_cm3": 4.927, "youngs_modulus_gpa": 90.359, "mean_coordination": 5.167, "mean_bond_length_angstrom": 1.889, "formation_energy_ev_per_atom": -3.027, "static_dielectric_constant": 15.907, "refractive_index": 2.038, "tauc_gap_ev": 4.373, "bulk_modulus_gpa": 66.898, "shear_modulus_gpa": 35.438, "electronic_dielectric_constant": 3.976, "hse06_gap_between_levels_at_gamma_ev": 4.395, "failures": [], "structure_from_the_learned_potential": {"cubic_cell_side_angstrom": 10.966, "positions_angstrom": {"Nb": [[0.599, 7.985, 7.294], [1.751, 9.691, 4.86], [2.906, 3.247, 9.461], [6.445, 2.424, 5.531]], "O": [[2.18, 3.985, 0.114], [1.839, 0.114, 3.575], [4.803, 6.893, 0.852], [5.16, 5.523, 7.168], [10.907, 1.535, 6.866], [6.707, 6.297, 5.076], [0.072, 6.388, 9.84], [3.366, 4.891, 2.242], [3.214, 8.747, 5.379], [8.715, 5.553, 1.975], [10.479, 9.448, 3.0], [5.554, 3.992, 5.132], [0.544, 0.891, 9.373], [0.739, 9.911, 6.67], [1.964, 7.114, 0.816], [6.24, 5.276, 2.694], [0.003, 3.994, 5.69], [8.873, 10.894, 7.53], [6.211, 10.215, 1.883], [6.193, 9.142, 5.487], [10.159, 1.38, 3.92], [1.128, 1.248, 1.315], [10.491, 3.771, 2.954], [5.951, 6.616, 9.602], [4.963, 10.67, 3.978], [8.455, 1.614, 9.361], [10.556, 8.425, 0.537], [5.001, 7.985, 3.163], [1.925, 8.309, 3.306], [9.591, 6.43, 4.329], [2.315, 8.139, 8.073], [8.943, 8.746, 5.84], [9.758, 3.633, 8.063], [8.789, 0.914, 1.274], [6.545, 0.347, 6.479], [10.56, 8.656, 8.79], [2.518, 2.199, 7.832], [4.743, 1.666, 5.832], [6.307, 1.832, 0.809], [3.108, 1.627, 10.389], [3.722, 1.26, 2.108], [0.526, 8.071, 5.237], [6.492, 1.861, 3.65], [6.746, 3.164, 7.394], [4.615, 3.823, 9.232], [7.851, 7.937, 3.307], [1.489, 4.473, 8.656], [1.975, 2.774, 3.291], [8.557, 7.439, 10.109], [0.375, 5.197, 1.23], [7.187, 8.542, 8.208], [2.027, 9.846, 0.672], [1.66, 6.259, 6.486], [2.516, 10.497, 8.964], [10.294, 6.493, 7.319], [4.541, 9.712, 7.56], [7.101, 3.851, 10.122], [8.242, 4.042, 4.324], [8.025, 10.474, 3.812], [4.067, 6.088, 4.666], [9.438, 3.462, 0.533], [7.716, 5.827, 8.159], [2.746, 0.162, 6.081], [8.495, 2.137, 5.898], [3.283, 6.111, 9.792], [1.453, 5.583, 3.847], [4.211, 8.588, 9.869]], "Si": [[3.43, 9.21, 8.609], [5.37, 5.562, 5.582], [7.414, 7.155, 9.017], [4.49, 7.05, 10.262], [2.147, 1.347, 2.575], [10.159, 7.745, 10.108], [9.897, 4.555, 1.633]], "Ta": [[9.432, 0.12, 2.82], [8.005, 2.377, 10.931], [5.56, 0.965, 2.288], [4.706, 10.698, 5.898], [4.692, 6.158, 2.564], [6.298, 4.543, 8.503], [1.433, 0.692, 7.631], [7.67, 9.71, 6.821], [6.354, 9.153, 3.535], [0.081, 4.776, 7.401]], "Ti": [[1.739, 0.445, 10.693], [9.538, 8.152, 4.225], [1.183, 8.548, 1.549], [2.209, 6.814, 4.864], [9.229, 1.808, 7.568], [9.801, 3.133, 4.587], [1.618, 4.381, 2.519], [1.615, 5.745, 10.618], [7.91, 5.753, 3.684]]}}, "structure_relaxed_by_dft": {"cubic_cell_side_angstrom": 10.936, "positions_angstrom": {"Nb": [[0.657, 7.861, 7.399], [1.879, 9.616, 4.994], [2.823, 3.208, 9.522], [6.427, 2.423, 5.478]], "O": [[2.191, 4.056, 0.272], [1.743, 0.128, 3.787], [4.855, 6.817, 0.864], [5.105, 5.531, 7.193], [10.86, 1.516, 6.943], [6.701, 6.323, 5.136], [0.382, 6.697, 9.592], [3.363, 4.842, 2.361], [3.518, 8.97, 5.39], [8.577, 5.563, 1.941], [10.642, 9.34, 2.93], [5.536, 4.013, 5.152], [0.446, 0.662, 9.444], [0.79, 9.825, 6.737], [2.03, 6.997, 0.981], [6.173, 5.273, 2.785], [10.912, 3.94, 5.653], [8.86, 10.887, 7.545], [6.085, 10.279, 1.78], [6.274, 9.193, 5.383], [10.021, 1.393, 3.794], [0.761, 0.819, 1.515], [10.398, 3.823, 2.865], [6.023, 6.619, 9.574], [4.981, 10.726, 3.95], [8.253, 1.641, 9.275], [10.658, 8.518, 0.491], [4.966, 8.033, 3.132], [2.064, 8.199, 3.435], [9.541, 6.626, 4.208], [2.47, 8.107, 7.973], [9.016, 8.928, 5.669], [9.714, 3.615, 8.048], [8.751, 0.914, 1.112], [6.573, 0.391, 6.414], [10.492, 8.79, 8.692], [2.468, 2.126, 7.991], [4.713, 1.685, 5.784], [6.171, 1.899, 0.8], [2.827, 1.613, 10.582], [3.512, 1.112, 2.098], [0.764, 7.959, 5.408], [6.45, 1.876, 3.6], [6.734, 3.125, 7.382], [4.535, 3.726, 9.208], [7.669, 7.832, 3.162], [1.411, 4.411, 8.786], [1.787, 2.736, 3.058], [8.682, 7.342, 10.034], [0.237, 5.264, 1.073], [7.305, 8.436, 8.1], [2.195, 9.71, 0.826], [1.658, 6.009, 6.567], [2.532, 10.413, 9.049], [10.228, 6.439, 7.277], [4.661, 9.8, 7.643], [6.984, 3.908, 10.136], [8.212, 4.1, 4.343], [8.253, 10.217, 3.373], [4.039, 6.115, 4.711], [9.318, 3.475, 0.477], [7.719, 5.717, 8.114], [2.737, 0.202, 6.213], [8.474, 2.126, 5.826], [3.343, 6.103, 9.78], [1.35, 5.507, 3.774], [4.271, 8.567, 9.889]], "Si": [[3.519, 9.196, 8.612], [5.352, 5.58, 5.606], [7.502, 7.075, 8.952], [4.581, 7.029, 10.254], [1.959, 1.211, 2.609], [10.227, 7.866, 10.03], [9.769, 4.595, 1.557]], "Ta": [[9.702, 0.159, 2.501], [7.872, 2.39, 10.876], [5.4, 1.016, 2.268], [4.711, 10.684, 5.907], [4.646, 6.172, 2.61], [6.235, 4.507, 8.475], [1.358, 0.604, 7.689], [7.711, 9.703, 6.761], [6.319, 9.226, 3.418], [0.097, 4.74, 7.362]], "Ti": [[1.67, 0.251, 10.717], [9.322, 8.349, 3.954], [1.265, 8.483, 1.694], [2.115, 6.596, 4.87], [9.111, 1.846, 7.538], [9.731, 3.154, 4.506], [1.578, 4.369, 2.31], [1.692, 5.804, 10.584], [7.874, 5.831, 3.694]]}}, "run_times": ["melt and quench on the learned potential PET-MAD-S 1.6 (with VASP's single points, to correct its pressure), 6 runs (97 to 104 atoms): 8,253 to 11,257 s each on 4 vCPUs (AMD EPYC).", "r²SCAN+rVV10 relaxation in VASP, 6 runs (97 to 104 atoms): 413 to 1,963 s each on 16 vCPUs (AMD EPYC, Intel Xeon).", "r²SCAN response to a field in VASP, 4 runs (97 to 104 atoms): 1,319 to 2,262 s each on 16 vCPUs (AMD EPYC, Intel Xeon).", "r²SCAN+rVV10 force constants in VASP, 4 runs (97 to 104 atoms): 699 to 1,674 s each on 16 vCPUs (AMD EPYC, Intel Xeon).", "r²SCAN+rVV10 elastic constants in VASP, with no result: 1,406 s on 16 vCPUs (AMD EPYC).", "HSE06 levels in VASP, 4 runs (97 to 104 atoms): 255 to 430 s each on 16 vCPUs (AMD EPYC).", "r²SCAN optical spectrum in VASP, 4 runs (97 to 104 atoms): 491 to 921 s each on 16 vCPUs (AMD EPYC, Intel Xeon).", "r²SCAN+rVV10 elastic constants in VASP, 5 runs (97 to 101 atoms): 1,090 to 1,657 s each on 16 vCPUs (AMD EPYC, Intel Xeon).", "r²SCAN response to a field in VASP (again, by damped steps, as the Born charges had missed their sum rule) (101 atoms): 5,255 s on 16 vCPUs (AMD EPYC)."]}